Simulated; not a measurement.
{"formula": "CeYbSi2O7", "space_group": "C2", "property": "altermagnetism and spin splitting", "method": {"name": "r²SCAN+U (U = 1 eV on Ce)", "program": "dft", "known_error": "Its classing of a given order agreed with a second analysis for all 137 antiferromagnets in our tests, so it is as sure as the calculated order and structure."}, "notes": ["These values belong to the calculated collinear order, which may well not be the real one, and another order would have others.", "The values leave out spin–orbit coupling.", "The remaining notes are on the crystal's structure and ground state.", "r²SCAN binds trivalent Yb too weakly, by about 0.6 eV for each Yb atom beyond its usual error, and divalent YbCl₂ by 0.4, in our tests against measurement. It also puts Yb's filled 4f levels too high, which narrows the gap of a compound of divalent Yb or closes it.", "r²SCAN+U can choose the wrong magnetic order, or give one to a crystal that really has none."], "caution": "The crystal's structure or ground state is in some doubt; see the notes after the results.", "structure": {"cell": {"a": 6.998, "b": 9.099, "c": 4.729, "beta": 101.33}, "sites": [["Ce", "2a", 0, 0, 0], ["Yb", "2a", 0, 0.3909, 0], ["Si", "4c", 0.2148, 0.7026, 0.4156], ["O", "2b", 0, 0.7292, 0.5], ["O", "4c", 0.1262, 0.1987, 0.2845], ["O", "4c", 0.2487, 0.8455, 0.2225], ["O", "4c", 0.22, 0.552, 0.2313]], "relaxed_in": "r²SCAN+U (U = 1 eV on Ce)", "starting_structure": "a calculated one from the Alexandria database"}, "values": {"is_altermagnet": false, "largest_spin_moment_within_a_sphere_μB": 0.76}, "ground_state": {"method": "r²SCAN+U", "program": "dft", "energy_above_hull_meV_per_atom": 2, "magnetic_order": "antiferromagnetic"}, "notes_on_the_results": {"notes": ["In the calculated order, spins are opposed in all of the Ce–Yb pairs at 3.56 Å and in half at 3.64 Å. The real crystal's pattern can be another.", "It isn't an altermagnet, since a translation takes one spin's atoms to the other's, which makes the two spins' bands the same at every k-point. None of the orders that were searched is one.", "The remaining notes are on the crystal's structure and ground state.", "The crystal's relaxation moved far from the starting structure.", "The ground state's Fermi level lies less than 0.1 eV above a gap of about 0.9 eV, with 2 electrons between them for every 22 atoms, and less than 0.1 eV below a gap of about 1.7 eV, with 2 holes between them for every 22 atoms.", "The crystal comes out as a metal with its U, which suits insulators: a U favours moments, and an order of charges or orbitals that would open a gap can be missed."]}}